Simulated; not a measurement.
{"formula": "Hf2Mn", "space_group": "C2/m", "property": "relaxed structure and formation energy", "method": {"name": "r²SCAN", "program": "dft", "known_error": "On magnetic metals in our tests, it missed measured formation enthalpies by 0.08 eV per atom and volumes by 2% on average. Its competing phases and elements may have used any of our builds. Put on one zero, their energies agreed within 0.13 meV per atom in nine of ten, but about one magnetic run in fifty ended in another state."}, "notes": ["The values with spin–orbit coupling rest on a further run, with no atom moved and the spins started along c. All the others leave it out.", "The hull is built from a list of measured and predicted phases of these elements, in the same method. Most of those were relaxed by a learned potential and then loosely by DFT, which in a few left the potential's cell as it was.", "In our tests the cohesive energies of 22 transition metals missed by 0.4 eV per atom on average, and a compound carries its elements' errors in proportion.", "The states at the Fermi level are averaged over about 0.1 eV.", "A label such as Hf1 counts that element's sites, in the structure's order.", "The formation energy is relative to hcp Hf and antiferromagnetic δ-Mn (lower in r²SCAN than its usual form).", "r²SCAN can give a metal moments that are too large, or that the real one lacks, and can choose the wrong order.", "r²SCAN's large moments on Mn made several metals' volumes over 5% too large in our tests."], "structure": {"cell": {"a": 10.997, "b": 3.146, "c": 8.055, "beta": 121.68}, "sites": [["Hf", "4i", 0.0965, 0, 0.3531], ["Hf", "4i", 0.3538, 0, 0.9555], ["Mn", "4i", 0.3686, 0, 0.3332]], "relaxed_in": "r²SCAN", "before_relaxation": {"source": "a guess, made by putting other elements into a known structure and scaling its cell", "space_group": "C2/m", "cell": {"a": 10.649, "b": 3.355, "c": 7.828, "beta": 127.6}, "sites": [["Hf", "4i", 0.0673, 0, 0.3539], ["Hf", "4i", 0.3208, 0, 0.9064], ["Mn", "4i", 0.355, 0, 0.3599]]}}, "values": {"formation_energy_eV_per_atom": -0.01, "energy_above_hull_meV_per_atom": 86, "cohesive_energy_eV_per_atom": 5.33, "band_gap_eV": 0.0, "states_at_fermi_level_per_eV_per_atom": 0.72, "unenhanced_sommerfeld_coefficient_mJ_per_K2_per_mol_of_atoms": 1.69, "density_g_per_cm3": 11.54, "volume_Å3_per_atom": 19.76, "magnetic_order": "antiferromagnetic", "kind_of_order_is_decided_in_this_method": true, "net_moment_μB_per_formula_unit": 0.0, "formation_energy_with_spin_orbit_eV_per_atom": -0.015, "band_gap_with_spin_orbit_eV": 0.0, "states_at_fermi_level_with_spin_orbit_per_eV_per_atom": 0.7, "dimensions_of_bonding": 3, "is_polar": false, "nearest_neighbours_Å": {"Mn–Mn": 2.72, "Hf–Mn": 2.81}, "neighbours": {"Hf1": "5 Mn (2 at 2.83, 2 at 2.89 and 1 at 3.08 Å) and 8 Hf at 3.15 to 3.33 Å", "Hf2": "3 Mn (2 at 2.81 and 1 at 2.96 Å) and 9 Hf at 2.90 to 3.30 Å [anticuboctahedron]", "Mn": "3 Mn (1 at 2.72 and 2 at 3.15 Å) and 8 Hf at 2.81 to 3.08 Å"}, "lowest_mixture_of_other_formulas": [{"formula": "HfMn2", "space_group": "P6_3/mmc", "share_of_atoms": 0.5, "formation_energy_eV_per_atom": -0.192, "structure_is_from": "the Materials Project"}, {"formula": "Hf", "share_of_atoms": 0.5}], "energy_above_that_mixture_meV_per_atom": 86}, "notes_on_the_results": {"notes": ["DFT reaches this structure both by itself and after a learned potential has taken the relaxation's first steps. No distortion of lower symmetry was looked for, except any that an order of spins or orbitals brings, so the crystal may be unstable against one.", "Another structure of this formula, one from the Materials Project in space group Fd-3m, lies 48 meV per atom below the crystal. That structure has a formation energy of −0.058 eV per atom and 19.2 Å³ per atom, and is listed with 24 atoms in its primitive cell. On its own mesh of k-points, that structure's gap is zero in r²SCAN. The Materials Project or the COD lists a sample in that space group."]}, "run_times": {"relaxation_and_ground_state": ["The learned potential PET-OMat, first guess at the structure, which DFT may not use (6 atoms): 9 s on 4 vCPUs (AMD EPYC).", "r²SCAN single point, 7 runs (6 atoms, spin-polarised): from 26 s (81 k-points) to 1.7 min (432 k-points, light settings) on 4 vCPUs (Intel Xeon), summing to 6.5 min.", "r²SCAN single point, 20 runs (spin-polarised): from 6 s (6 atoms, 480 k-points, light settings) to 1.7 min (12 atoms, 216 k-points, light settings) on 16 vCPUs, summing to 9.5 min.", "r²SCAN relaxation, 6 runs (spin-polarised): from 9 s (6 atoms, 120 k-points, 3 steps) to 62 s (6 atoms, 375 k-points, 10 steps) on 16 vCPUs (Intel Xeon), summing to 3.2 min.", "r²SCAN single point with band energies (12 atoms, 390 k-points, bands at 257 k-points, spin-polarised): 91 s on 16 vCPUs (Intel Xeon).", "r²SCAN single point with density of states (12 atoms, 108 k-points, 864-point k-mesh for the density of states, spin-polarised): 52 s on 16 vCPUs (Intel Xeon).", "r²SCAN+SOC single point with density of states (12 atoms, 108 k-points, 864-point k-mesh for the density of states): 3.0 min on 16 vCPUs (Intel Xeon).", "Together these used 5.2 vCPU-hours."]}}